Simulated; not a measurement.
{"formula": "Ca2Ag6Sn", "space_group": "C2/m", "property": "Bader charges", "method": {"name": "r²SCAN, with Bader's analysis of the density", "program": "our DFT code", "known_error": "In our tests on over 100 crystals, our DFT code's and VASP's mean charges of an element differed by 0.01 e in the median, and by about 0.3 e at most, in perchlorates, where our DFT code's match a calculation with all the electrons."}, "notes": ["A Bader charge is not an oxidation state: in a salt it's usually smaller, and in an alloy it also counts how the atoms share the space.", "Our own script averages the atoms' charges, and gives any maximum of the density on a bond between two like atoms of a non-metal or metalloid to those atoms.", "Electrons between the atoms, as in an electride, count as an atom's unless the density has a maximum there.", "The values leave out spin–orbit coupling."], "values": {"mean_charges_e": {"Ca": 1.41, "Ag": -0.39, "Sn": -0.5}, "mean_basin_volumes_Å3": {"Ca": 15.1, "Ag": 22.7, "Sn": 28.9}}, "structure": {"cell": {"a": 10.046, "b": 5.824, "c": 6.849, "beta": 103.12}, "sites": [["Ca", "4i", 0.3508, 0, 0.1367], ["Ag", "4i", 0.1223, 0, 0.6772], ["Ag", "8j", 0.1332, 0.2632, 0.3412], ["Sn", "2a", 0, 0, 0]], "relaxed_in": "r²SCAN", "starting_structure": "a calculated one from the Alexandria database"}, "ground_state": {"method": "r²SCAN", "program": "our DFT code", "energy_above_hull_meV_per_atom": 53, "magnetic_order": "none"}, "run_times": {"this_property": ["Our DFT code, r²SCAN single point with Bader charges (9 atoms, 486 k-points): 18 s on 16 vCPUs (AMD EPYC)."]}}